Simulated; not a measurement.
{"formula": "SrMnCl4", "space_group": "I4_1/amd", "property": "effective masses", "method": {"name": "r²SCAN+U+rVV10 without spin–orbit coupling or phonons, as the bare bands' conductivity masses, averaged over each edge's carriers at 300 K", "program": "The DFT code and BoltzTraP2 26.3.1"}, "notes": ["A carrier's mass is the harmonic mean over directions.", "The distance to the next band is the least at one k-point, among the states within 0.1 eV of the edge.", "Spin–orbit coupling splits a degenerate valence top, and can make the holes' density-of-states mass lighter.", "The moments are held in their order, which a real crystal may have lost at 300 K. Another order, even of nearly the same energy, can halve or double a heavy mass.", "These masses can depend strongly on the U, and with the same U two codes differed by a quarter in one of our tests. Real carriers in such a crystal may hop as small polarons, which are left out.", "The remaining notes are on the crystal's structure and ground state.", "In our tests on five chlorides and bromides, the gap in r²SCAN with a U was up to 1.5 eV too narrow.", "r²SCAN+U+rVV10 can choose the wrong magnetic order, or give one to a crystal that really has none."], "caution": "Some of these results are doubtful; see the notes after them.", "structure": {"origin_choice": 2, "cell": {"a": 9.218, "c": 8.382}, "sites": [["Sr", "4a", 0, 0.75, 0.125], ["Mn", "4b", 0, 0.25, 0.375], ["Cl", "16h", 0, 0.0622, 0.1845]], "relaxed_in": "r²SCAN+U+rVV10 (U = 1.7 eV on Mn)", "starting_structure": "a calculated one from the Alexandria database"}, "values": {"electron_mass_mₑ": 1.5, "electron_masses_by_direction_mₑ": {"in the ab plane": 1.8, "along c": 1.2}, "electron_density_of_states_mass_mₑ": 1.2, "effective_density_of_conduction_states_at_300_K_per_cm3": 3.3e+19, "conduction_bottom_at": "Γ", "distance_to_the_next_conduction_band_of_its_spin_eV": 0.13, "hole_mass_mₑ": 5.1, "hole_masses_by_direction_mₑ": {"in the ab plane": 3.7, "along c": 18}, "hole_density_of_states_mass_mₑ": 11, "effective_density_of_valence_states_at_300_K_per_cm3": 8.9e+20, "valence_top_at": "Γ", "distance_to_the_next_valence_band_of_its_spin_eV": 0.0}, "ground_state": {"method": "r²SCAN+U+rVV10", "program": "dft", "energy_above_hull_meV_per_atom": 77, "magnetic_order": "antiferromagnetic"}, "notes_on_the_results": {"notes": ["Two bands of one spin meet at the valence top, to within 5 meV.", "The remaining notes are on the crystal's structure and ground state.", "Another structure of this formula, one from Alexandria in space group I4_1/a, lies 54 meV per atom below the crystal."], "on_the_method": {"known_error": "We have no test on magnets or on bands as narrow as its holes', whose masses depend strongly on the functional and the U, and whose real carriers often hop as small polarons."}}, "run_times": {"this_property": ["r²SCAN+U+rVV10 single point with band energies, 6 runs (12 atoms, 5×5×5 k-mesh, spin-polarised): from 12 s (bands at 1 k-point) to 73 s (bands at 320 k-points) on 16 vCPUs (Intel Xeon), summing to 4.0 min.", "BoltzTraP2, band interpolation and Boltzmann transport (12 atoms, 16 bands, 223 irreducible k-points): 5 s on 4 vCPUs (AMD EPYC).", "Together these used 64 vCPU-minutes."]}}